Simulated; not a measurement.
{"formula": "Cu2ZnGeTe2S2", "space_group": "C2", "property": "lattice thermal conductivity", "of": {"temperature_K": 600}, "method": {"name": "the phonons' Boltzmann equation with three-phonon, four-phonon and isotope scattering, and wave-like tunnelling between branches, on forces from r²SCAN", "program": "The DFT code, phono3py 4.13 and FourPhonon 1.3, with our own scripts for the force constants", "known_error": "In our tests near 300 K, some in PBEsol, crystals that were too anharmonic for this method or had imaginary modes came out at 0.3 to 4 times the measured value."}, "notes": ["Te and S are ordered here on sites with like surroundings, over which a real sample may mix them at random. The conductivity is the ordered model's. Scattering by disorder is left out, so the disordered alloy's may be several times lower, above all where it mixes unlike masses.", "Wavevectors q are in the reciprocal axes of the conventional cell.", "The values leave out spin–orbit coupling.", "The remaining notes are on the crystal's structure and ground state.", "r²SCAN puts Cu's and Ag's filled d levels too high, so such a compound's gap is typically 0.6 to 1.1 eV too narrow, and can close."], "caution": "Some of these results are doubtful; see the notes after them.", "values": {"conductivity_W_per_m_K": null}, "structure": {"cell": {"a": 12.555, "b": 5.648, "c": 5.645, "beta": 115.85}, "sites": [["Cu", "4c", 0.2497, 0, 0.3055], ["Zn", "2a", 0, 0.5293, 0], ["Ge", "2b", 0, 0.964, 0.5], ["Te", "4c", 0.1364, 0.2413, 0.8805], ["S", "4c", 0.1242, 0.7493, 0.378]], "relaxed_in": "r²SCAN", "starting_structure": "a calculated one from the Open Quantum Materials Database"}, "ground_state": {"method": "r²SCAN", "program": "dft", "energy_above_hull_meV_per_atom": 58, "magnetic_order": "none"}, "notes_on_the_results": {"notes": ["The conductivity isn't settled, since in displacements as large as thermal motion's at 600 K the cubic forces are 30.9% of the harmonic ones, and we trust force constants of the lattice at rest only up to 30%. Its phonons' widths are on average 5.5% of their frequencies. The fitted force constants give no imaginary phonon.", "The solution itself came to 2.84 W/(m K), as a mean over directions. That and the figures below may be far off, and count as no values. In our tests, crystals that were too anharmonic mostly came out at 0.4 to 0.9 times their measured conductivities, but CuI at 4 times. The force constants were fitted to the forces in 178 randomly displaced supercells, with Born charges found by perturbation theory with r²SCAN.", "By direction, the solution came to 2.85 W/(m K) along a, 2.84 along b and 2.88 along c, and its principal values are 2.77, 2.84 and 2.90. The lowest lies 25° from the normal to b and c.", "The heat capacity is 1.81 MJ/(m³ K). In displacements as large as classical thermal motion's, the cubic forces are 31% of the harmonic ones. The strongest bonds set that figure, which says little of a loosely held atom. Over all the modes, most of which carry little heat, the phonons' widths are on average 5.5% of their frequencies, and would be 3.1% without four-phonon scattering. Four-phonon collisions make 22% of the scattering of those that carry the heat.", "Half of the heat is carried by phonons below 37 cm⁻¹, and nine tenths below 60, in a spectrum that reaches 339 and whose widest gap runs from 231 to 260. Half is carried by free paths of over 49 nm, in modes that hold 0.48% of the heat capacity. Half is carried by phonons that are faster than 2.3 km/s, and half by those that live longer than 20 ps. These medians follow whichever modes still carry the heat, so more scattering can raise them.", "By frequency, 21% of the heat is carried below 20 cm⁻¹, and from there, in steps of 10 cm⁻¹, the shares are 22, 17, 17, 13, 3, 2 and 1%, with 5% above 90. By branch, counted from the lowest at each wavevector, the first 6 carry 38, 28, 25, 1, 1 and 1%, and the other 18 together 5%.", "These are the 8 modes with the largest shares of the heat on this mesh of 1,210 wavevectors, each with its number of equivalent wavevectors, its frequency, speed and lifetime, and their joint share: branch 3 at q = (1/5, 0, 0), ×2, 24 cm⁻¹, 4.1 km/s, 75 ps, 3.2%; branch 3 at q = (0, 1/11, 0), ×2, 22 cm⁻¹, 4.0 km/s, 79 ps, 3.2%; branch 1 at q = (0, 0, 1/11), ×2, 13 cm⁻¹, 2.6 km/s, 160 ps, 2.8%; branch 3 at q = (1/5, 0, −1/11), ×2, 28 cm⁻¹, 4.3 km/s, 39 ps, 2.0%; branch 3 at q = (1/5, 1/11, 0), ×4, 36 cm⁻¹, 4.2 km/s, 24 ps, 1.9%; branch 2 at q = (1/5, 1/11, −1/11), ×4, 20 cm⁻¹, 2.7 km/s, 60 ps, 1.9%; branch 3 at q = (0, 0, 1/11), ×2, 26 cm⁻¹, 4.3 km/s, 38 ps, 1.9%; branch 3 at q = (1/5, 1/11, −1/11), ×4, 38 cm⁻¹, 4.4 km/s, 22 ps, 1.9%. The modes nearest Γ also stand for the longer waves that the mesh misses, so their shares, and those of the lowest frequencies, depend on the mesh. The four-phonon rates are sampled at random, so the lifetime and share of a mode that is scattered mostly that way can be far off.", "It would be 30% higher without four-phonon scattering, 1% higher with one isotope of each element, and the same by relaxation times, which treat every collision as resisting the flow. Tunnelling between modes gives 5% of it, or 0.13 W/(m K), which is left out of the shares of the heat above. Our own correction for the longest sound waves, which phono3py's mesh samples poorly, gives 15% of the conductivity. In grains of 100 nm, whose walls scatter every phonon, it is 1.72 W/(m K), or 61% as much. That includes 0.13 W/(m K) of tunnelling, which was calculated again with the walls' scattering added to the modes' widths. Of the heat in those grains, tunnelling aside, half is carried below 44 cm⁻¹ and nine tenths below 78, and the lowest three branches carry 85%. With tunnelling, the conductivity within such a grain is 1.66 W/(m K) along a, 1.79 along b and 1.76 along c. Tunnelling isn't calculated again for the mean values without four-phonon scattering and with one isotope of each element, but is held at 0.13 W/(m K).", "By the fitted force constants, the lowest optical mode at Γ is 66 cm⁻¹, with 41% of its kinetic energy on Te, 33% on Cu and 18% on Zn; and the lowest mode of the waves that double the cell, at q = (1/2, 1/2, 1/2), is 49 cm⁻¹, with 44% of its kinetic energy on Te and 38% on Cu. A mode can be low because its atoms are heavy, so these shares needn't show which atom is held most loosely.", "At 600 K its phonons are strongly damped. Heat then also shifts their frequencies, which is left out, and can change the value by a third or more.", "A separate calculation of its harmonic spectrum, by frozen waves, found no imaginary mode at its own wavevectors."]}, "run_times": {"this_property": ["Drawing of randomly displaced supercells: 1 s on 4 vCPUs (Intel Xeon).", "r²SCAN single point, 182 runs: from 13 s (24 atoms, 40 k-points) to 61 s (40 atoms, 60 k-points) on 16 vCPUs (AMD EPYC), summing to 81 min.", "r²SCAN DFPT permittivity and Born charges with their ground state (8 atoms, 216 k-points, further k-points of its own for the field's response): 1.8 min on 16 vCPUs (AMD EPYC).", "phono3py and FourPhonon, phonon Boltzmann transport with three-phonon scattering and randomly sampled four-phonon processes, after a fit of force constants to given forces (8 atoms, 1,210 three-phonon q-points): 5.5 min on 16 vCPUs (AMD EPYC).", "Together these used 24 vCPU-hours."]}}